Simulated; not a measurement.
{"formula": "Ag2GeTe3", "space_group": "Cc", "property": "surface energy and band edges", "of": {"face": "(1 1 -1)", "terminations": ["half a plane of Ag, with Ag at 0.17 Å and Te at 0.36 Å beneath it as cut", "half a plane of Ag, with Te at 1.29 Å beneath it as cut"]}, "method": {"name": "r²SCAN+rVV10 on a slab, with HSE06 for the band edges that are marked so", "program": "dft", "known_error": "In our tests on ten faces, ionisation energies were on average 0.4 eV off in HSE06 and 0.8 in r²SCAN, and up to 1.1 and 1.7 too low (MgO), and seven faces' affinities 0.3 and 0.4 eV off on average, and up to 0.9 and 1.2; the surface energy is untested."}, "notes": ["The band edges given are the crystal's own.", "The surface stress is rough: in our test on one face of a metal, it went from 0.8 to 1.9 N/m with the mesh and the thickness.", "The cut leaves half of one plane on each side, and a face that ends in a whole plane can have very different values.", "The cut breaks 7.5 Ag–Te (2.74 to 2.78 Å) and 1.5 Ge–Te (2.68 Å) bonds per nm², for the two new faces together.", "The slab's two sides differ, so its energy and stress are their means, and any pair of numbers is in the order of the terminations.", "The slab is bare and stoichiometric. A learned potential (PET-OMat) chose its cut and starting positions, from which r²SCAN+rVV10 relaxed it, with its middle held. A reconstruction may have been missed.", "The remaining notes are on the crystal's structure and ground state.", "r²SCAN+rVV10 puts Cu's and Ag's filled d levels too high, so such a compound's gap is typically 0.6 to 1.1 eV too narrow, and can close.", "With spin–orbit coupling a gap in r²SCAN+rVV10 is usually too narrow, so it needn't be nearer the real one than the gap without."], "caution": "Some of these results are doubtful; see the notes after them.", "structure": {"cell": {"a": 7.511, "b": 13.495, "c": 7.538, "beta": 106.66}, "sites": [["Ag", "4a", 0, 0.0948, 0], ["Ag", "4a", 0.048, 0.2653, 0.5526], ["Ge", "4a", 0.0453, 0.4183, 0.0455], ["Te", "4a", 0.4252, 0.2384, 0.6688], ["Te", "4a", 0.4015, 0.4154, 0.1215], ["Te", "4a", 0.3971, 0.073, 0.175]], "relaxed_in": "r²SCAN+rVV10", "starting_structure": "a calculated one from the Open Quantum Materials Database", "slab": {"atoms": 72, "thickness_A": 16.5, "surface_cell": {"a": 8.99, "b": 15.44, "gamma": 106.8}}}, "values": {"mean_surface_energy_J_per_m2": 0.43, "ionisation_energy_eV": [5.33, 4.93], "electron_affinity_eV": [5.15, 4.75], "ionisation_energy_hse06_eV": [5.57, 5.07], "electron_affinity_hse06_eV": [5.08, 4.58], "work_function_eV": [5.4, 5.0], "mean_tensile_surface_stress_averaged_over_directions_N_per_m": 0.5, "outer_atoms_move_out_from_slab_middle_A": [{"Ag": -1.35}, {"Ag": -1.6}]}, "ground_state": {"method": "r²SCAN+rVV10", "program": "dft", "energy_above_hull_meV_per_atom": 13, "magnetic_order": "none"}, "notes_on_the_results": {"notes": ["Relaxing forms new Te–Te bonds of 2.80 Å.", "It moves Ag atoms by up to 1.9 Å, so the values are of a face that has rearranged, and may no longer end as it was cut.", "The slab has no gap, because its faces have states of their own or charge passes between them. Moments or a larger reconstruction could open a gap and lower the energy.", "HSE06 was run on a mesh that is coarse for a slab with no gap, so its band edges are less sure.", "The values leave out spin–orbit coupling, which takes the crystal's gap from 0.18 to 0.00 eV, and can move both band edges. If it inverts the bands, the real face may have states that cross the gap.", "Another cut of this face gives 0.41 J/m², as the mean of its two sides.", "The remaining notes are on the crystal's structure and ground state.", "The crystal's relaxation moved far from the starting structure."]}, "run_times": {"this_property": ["The learned potential PET-OMat, first guess at the structure, which DFT may not use (12 atoms): 9 s on 4 vCPUs (AMD EPYC).", "The learned potential PET-OMat, screening and relaxations of candidate slabs, 4 runs (at most 128 atoms): from 81 s (1 face) to 5.7 min (14 faces) on 16 vCPUs (AMD EPYC), summing to 10 min.", "r²SCAN+rVV10 single point, 34 runs: from 15 s (24 atoms, 6 k-points, cell with vacuum) to 6.0 min (72 atoms, 28 k-points, cell with vacuum) on 16 vCPUs (AMD EPYC), summing to 57 min.", "r²SCAN+rVV10 single point, 2 runs (12 atoms, 80 k-points): 28 to 39 s each on 4 vCPUs (AMD EPYC).", "r²SCAN+rVV10 relaxation in a fixed cell, 12 runs (cell with vacuum): from 31 s (24 atoms, 9 k-points, 6 steps) to 11 min (72 atoms, 15 k-points, 12 steps) on 16 vCPUs (AMD EPYC), summing to 37 min.", "r²SCAN+rVV10 single point with band energies, 4 runs (cell with vacuum): from 84 s (36 atoms, 16 k-points, bands at 20 k-points) to 7.7 min (72 atoms, 35 k-points, bands at 17 k-points) on 16 vCPUs (AMD EPYC), summing to 12 min.", "r²SCAN+rVV10 single point with band energies, 2 runs (12 atoms, bands at 1 k-point): 21 s (36 k-points) and 27 s (4×4×4 k-mesh) on 4 vCPUs (AMD EPYC).", "HSE06 single point with band energies, 2 runs (12 atoms, 36 k-points): 72 s (bands at 5 k-points) and 81 s (bands at 4 k-points) on 16 vCPUs (AMD EPYC).", "HSE06 single point (12 atoms, 36 k-points): 2.7 min on 16 vCPUs (AMD EPYC).", "HSE06 single point, 3 runs (cell with vacuum): from 85 s (24 atoms, 6 k-points) to 15 min (48 atoms, 6 k-points) on 16 vCPUs, summing to 20 min.", "Together these used 38 vCPU-hours.", "These runs were for 8 cuts of its faces together."]}}